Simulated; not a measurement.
{"formula": "Ge2TeSe", "space_group": "R3m", "property": "electric field gradients and quadrupole couplings", "method": {"name": "r²SCAN+rVV10", "program": "dft", "known_error": "In our tests on 74 crystals, 83 quadrupole couplings of various elements lay typically 10% from the measured ones, and within 25% four times in five, though small ones can be far off."}, "notes": ["The gradients are for atoms at rest. Vzz is the tensor's principal value of largest size. A coupling is the size of eQVzz/h, for the isotope's tabulated quadrupole moment Q (Stone, IAEA, INDC(NDS)-0833, 2021). A site's number counts its element's sites in the structure's order.", "Spin–orbit coupling is left out, which can move the gradients at and beside Te. In our tests it moved some heavy elements' by next to nothing, and Bi's in Bi₂Se₃ by over half.", "The remaining notes are on the crystal's structure and ground state.", "With spin–orbit coupling a gap in r²SCAN+rVV10 is usually too narrow, so it needn't be nearer the real one than the gap without."], "caution": "The crystal's structure or ground state is in some doubt; see the notes after the results.", "values": {"sites": {"Ge1": {"Vzz_1e21_V_per_m2": -3.4, "asymmetry": 0.0, "Vzz_axis": "along c", "isotope": "73Ge", "quadrupole_coupling_size_MHz": 16.1, "highest_NQR_line_MHz": 2.69}, "Ge2": {"Vzz_1e21_V_per_m2": -3.23, "asymmetry": 0.0, "Vzz_axis": "along c", "isotope": "73Ge", "quadrupole_coupling_size_MHz": 15.3, "highest_NQR_line_MHz": 2.55}, "Te": {"Vzz_1e21_V_per_m2": -4.16, "asymmetry": 0.0}, "Se": {"Vzz_1e21_V_per_m2": -10.1, "asymmetry": 0.0}}}, "structure": {"cell": {"a": 3.941, "c": 23.933}, "sites": [["Ge", "3a", 0, 0, 0], ["Ge", "3a", 0, 0, 0.17], ["Te", "3a", 0, 0, 0.5681], ["Se", "3a", 0, 0, 0.3864]], "relaxed_in": "r²SCAN+rVV10", "starting_structure": "a calculated one from the Alexandria database"}, "ground_state": {"method": "r²SCAN+rVV10", "program": "dft", "energy_above_hull_meV_per_atom": 85, "magnetic_order": "none"}, "notes_on_the_results": {"notes": ["By Löwdin's projections, Ge1's p orbital along the axis of Vzz holds 0.76 electrons, and the two across it 0.66 each on average; Ge2's p orbital along the axis of Vzz holds 0.81 electrons, and the two across it 0.69 each on average. These counts move charge from anions to cations, so they compare only between sites with like neighbours, and to about 0.03 electron. In our tests an imbalance of under 0.2 electron followed the gradient poorly.", "The remaining notes are on the crystal's structure and ground state.", "Another structure of this formula, one from the Materials Project in space group R-3m, whose strongest bonds, judged by their lengths, form a three-dimensional network, lies 11 meV per atom below the crystal.", "In r²SCAN+rVV10, a gap as narrow as this crystal's is often half the real one, or less."]}, "run_times": {"this_property": ["r²SCAN+rVV10 single point with electric field gradients (4 atoms, 432 k-points): 11 s on 4 vCPUs (AMD EPYC).", "r²SCAN+rVV10 single point (4 atoms, 432 k-points): 21 s on 4 vCPUs (Intel Xeon).", "Together these used 2.1 vCPU-minutes."]}}